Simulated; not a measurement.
{"material": "amorphous Sm₂O₃ on GaN", "family": "amorphous insulators on GaN and silicon carbide", "design": {"channel": "GaN", "host": "Sm", "guest": null, "share": 0.1, "nitrogen": 0}, "what": "one cell of amorphous Sm₂O₃", "formula": "Sm38O57", "method": "Quenched from the melt with the learned potential PET-MAD, which also gave the vibrations, and relaxed with its cell in r²SCAN (our DFT code). The gap with vibrations is from one snapshot, so its difference from the gap at rest is noisy. A gap is at Γ. It passes over one filled level for every 20 anions, and up to as many empty ones that are spread over fewer than ten atoms. The optical permittivity is from r²SCAN in VASP.", "check_against_measurements": {"summary": "Barriers for holes were compared with 18 photoemission values from three groups, mostly of simple oxides on GaN. A change of insulator within one group's values was 0.63 eV off, against 1.03 eV for predicting no change, but among the metal oxides alone it was hardly better than predicting no change. Barriers for electrons failed the same check (1.6 eV off, no better than no change), and oxynitrides, the interface's own dipole and the other properties are unchecked.", "properties": {"barrier for holes": {"bar": "missed, with an error in a change of 0.63 eV, where 0.5 was allowed and predicting no change gives 1.03", "least_change_taken_as_resolved": "0.65 eV"}}, "failed": {"barrier for electrons": "an error in a change of 1.63 eV, against a bar of 0.50 and 1.60 for predicting no change"}}, "known_limit": "Against 12 measured cases on GaN and SiC, ten of this method's conduction edges were within about 0.8 eV, as often high as low. MgO's was about 3 eV too low, and that of an oxide of Al and Ti 1.5 eV too high. So a change in the barrier for electrons between insulators was no better than predicting none. Where our DFT code holds a lanthanide's 4f shell in the core, it uses pslibrary's PAW files with an added f projector. That projector was set by agreement with VASP, so a repeat in VASP isn't wholly independent.", "caveats": ["The learned potential treated Sm as Y. DFT has Sm with its 4f shell in the core, so the edges leave out any 4f levels.", "By our own rule, a cell is partly crystallised if its cations' strongest Bragg peak is over half a perfect crystal's. Glassy ones have 0.15 to 0.4 of it, and some lie between.", "The hybrid's gaps of these glasses can miss those of real films by about 2 eV either way. Silica's is 9.9 eV against a measured 8.9 (Afanas'ev and Stesmans, 2000), and MgO's barriers on GaN are 2.3 eV for holes and 0.1 for electrons, against a measured 1.2 and 2.8 (Supardan and colleagues, 2019)."], "quench_ps": 14.4, "partly_crystallised": false, "density_g_cm3": 6.879, "optical_permittivity_zz": 3.911, "gap_ev": {"r2scan": 3.338, "hse06": 4.298, "dielectric_dependent_pbe0": 5.079, "dielectric_dependent_pbe0_with_vibrations": 4.97}, "cations": {"Sm": {"anions_around": 5.947, "median_bond_angstrom": 2.341}}, "largest_force_left_ev_angstrom": 0.019, "structure_from_learned_potential": {"lattice_angstrom": [[11.422, 0.0, 0.0], [0.0, 11.422, 0.0], [0.0, 0.0, 11.422]], "sites_fractional": [["O", 0.1485, 0.7277, 0.2075], ["Sm", 0.2394, 0.5985, 0.3107], ["Sm", 0.741, 0.0928, 0.8593], ["O", 0.6845, 0.4769, 0.1617], ["Sm", 0.7211, 0.1843, 0.5723], ["Sm", 0.1842, 0.1233, 0.4057], ["O", 0.0384, 0.5126, 0.6421], ["O", 0.3334, 0.2031, 0.5253], ["O", 0.8699, 0.9501, 0.231], ["O", 0.0744, 0.1887, 0.2746], ["Sm", 0.574, 0.1113, 0.116], ["O", 0.5766, 0.2655, 0.462], ["Sm", 0.9774, 0.3863, 0.4953], ["O", 0.8872, 0.3444, 0.3382], ["Sm", 0.0588, 0.6258, 0.0642], ["Sm", 0.069, 0.8942, 0.2226], ["Sm", 0.2511, 0.8447, 0.5099], ["O", 0.5869, 0.0135, 0.532], ["Sm", 0.9975, 0.8997, 0.8469], ["O", 0.1363, 0.6874, 0.4704], ["Sm", 0.7134, 0.8417, 0.673], ["Sm", 0.5524, 0.8452, 0.9616], ["O", 0.8252, 0.3556, 0.6201], ["O", 0.8761, 0.5616, 0.4622], ["O", 0.0975, 0.3001, 0.803], ["O", 0.6757, 0.7353, 0.3194], ["O", 0.6433, 0.5048, 0.4064], ["O", 0.8133, 0.0384, 0.6846], ["Sm", 0.046, 0.3796, 0.2247], ["O", 0.3592, 0.752, 0.3593], ["Sm", 0.3432, 0.3666, 0.138], ["O", 0.0017, 0.808, 0.0236], ["O", 0.1903, 0.4878, 0.1406], ["O", 0.7052, 0.7232, 0.0476], ["O", 0.3309, 0.4542, 0.7117], ["O", 0.8574, 0.263, 0.8743], ["O", 0.4507, 0.2311, 0.23], ["O", 0.9488, 0.5481, 0.9148], ["Sm", 0.4719, 0.0513, 0.6903], ["Sm", 0.0161, 0.1896, 0.9513], ["Sm", 0.5636, 0.3464, 0.8412], ["Sm", 0.5182, 0.6524, 0.4017], ["O", 0.6053, 0.1915, 0.7274], ["O", 0.4467, 0.5017, 0.2259], ["O", 0.1322, 0.0467, 0.8579], ["Sm", 0.7198, 0.5221, 0.5804], ["O", 0.3115, 0.7091, 0.6416], ["Sm", 0.7759, 0.6397, 0.8861], ["Sm", 0.2699, 0.3563, 0.863], ["O", 0.0626, 0.1661, 0.5546], ["O", 0.1367, 0.4417, 0.3953], ["O", 0.8156, 0.0874, 0.4323], ["O", 0.5551, 0.6731, 0.8684], ["O", 0.4517, 0.7454, 0.0968], ["O", 0.296, 0.9873, 0.6395], ["Sm", 0.7722, 0.3462, 0.0453], ["Sm", 0.9396, 0.4128, 0.7793], ["O", 0.4369, 0.993, 0.0347], ["O", 0.9398, 0.2738, 0.102], ["O", 0.5744, 0.9302, 0.7846], ["Sm", 0.7914, 0.5803, 0.29], ["O", 0.8096, 0.8348, 0.8478], ["O", 0.9069, 0.0333, 0.9545], ["O", 0.3249, 0.993, 0.3725], ["Sm", 0.5952, 0.362, 0.2901], ["Sm", 0.1946, 0.1371, 0.6927], ["Sm", 0.9634, 0.6952, 0.5695], ["O", 0.809, 0.649, 0.6938], ["Sm", 0.2745, 0.0705, 0.9876], ["O", 0.7072, 0.2257, 0.2005], ["O", 0.2135, 0.9737, 0.1366], ["O", 0.6761, 0.9868, 0.0141], ["Sm", 0.4649, 0.6247, 0.7115], ["O", 0.6337, 0.2261, 0.9706], ["Sm", 0.8789, 0.163, 0.2664], ["O", 0.588, 0.6955, 0.5819], ["Sm", 0.4358, 0.3633, 0.5591], ["O", 0.6905, 0.4675, 0.914], ["O", 0.0908, 0.949, 0.4119], ["O", 0.8296, 0.8409, 0.5136], ["O", 0.558, 0.985, 0.2681], ["Sm", 0.8205, 0.8774, 0.0583], ["Sm", 0.3787, 0.8837, 0.2101], ["Sm", 0.9504, 0.9956, 0.5462], ["Sm", 0.7186, 0.9143, 0.367], ["O", 0.3756, 0.5177, 0.4693], ["Sm", 0.546, 0.5815, 0.0624], ["O", 0.3519, 0.1936, 0.8058], ["O", 0.9445, 0.5451, 0.1801], ["O", 0.5649, 0.4524, 0.6758], ["O", 0.0327, 0.8598, 0.6626], ["Sm", 0.2169, 0.5536, 0.5837], ["O", 0.4261, 0.4217, 0.9726], ["Sm", 0.4751, 0.1033, 0.3997], ["O", 0.2209, 0.2495, 0.0269]]}, "structure_after_r2scan": {"lattice_angstrom": [[11.692, 0.039, 0.527], [0.039, 11.484, -0.211], [0.527, -0.211, 11.94]], "sites_fractional": [["O", 0.0993, 0.6999, 0.2093], ["Sm", 0.2402, 0.6145, 0.2911], ["Sm", 0.751, 0.1017, 0.862], ["O", 0.659, 0.4822, 0.1823], ["Sm", 0.7206, 0.1852, 0.5804], ["Sm", 0.1846, 0.1336, 0.394], ["O", 0.0547, 0.4917, 0.6016], ["O", 0.3188, 0.2162, 0.5227], ["O", 0.863, 0.9529, 0.2295], ["O", 0.0417, 0.2183, 0.3121], ["Sm", 0.5673, 0.1224, 0.126], ["O", 0.5751, 0.2674, 0.4858], ["Sm", 0.9816, 0.377, 0.4572], ["O", 0.8731, 0.373, 0.309], ["Sm", 0.0442, 0.6195, 0.0366], ["Sm", 0.0534, 0.8843, 0.2313], ["Sm", 0.2483, 0.8545, 0.5134], ["O", 0.5903, 0.0112, 0.5351], ["Sm", 0.0152, 0.8891, 0.8345], ["O", 0.1557, 0.6747, 0.4646], ["Sm", 0.7285, 0.8323, 0.6778], ["Sm", 0.5556, 0.8445, 0.9692], ["O", 0.8385, 0.3481, 0.6002], ["O", 0.8848, 0.5575, 0.4495], ["O", 0.1106, 0.3058, 0.8021], ["O", 0.6687, 0.736, 0.336], ["O", 0.6421, 0.5136, 0.4163], ["O", 0.8043, 0.0304, 0.6814], ["Sm", 0.04, 0.3719, 0.1806], ["O", 0.3609, 0.7556, 0.3559], ["Sm", 0.3196, 0.3569, 0.1606], ["O", 0.013, 0.8162, 0.0125], ["O", 0.1756, 0.4792, 0.054], ["O", 0.7066, 0.7324, 0.046], ["O", 0.3218, 0.4993, 0.7405], ["O", 0.8652, 0.2681, 0.8674], ["O", 0.425, 0.2273, 0.2518], ["O", 0.959, 0.5583, 0.8773], ["Sm", 0.4828, 0.0353, 0.703], ["Sm", 0.0201, 0.187, 0.936], ["Sm", 0.5652, 0.3468, 0.8617], ["Sm", 0.5091, 0.6651, 0.4403], ["O", 0.6101, 0.1823, 0.7463], ["O", 0.417, 0.5047, 0.2276], ["O", 0.149, 0.039, 0.8569], ["Sm", 0.722, 0.5167, 0.5785], ["O", 0.3524, 0.7145, 0.6009], ["Sm", 0.7753, 0.6347, 0.8827], ["Sm", 0.2617, 0.3871, 0.8883], ["O", 0.0751, 0.1602, 0.5583], ["O", 0.1739, 0.4263, 0.3032], ["O", 0.8233, 0.0886, 0.4399], ["O", 0.5608, 0.6618, 0.8854], ["O", 0.4409, 0.7485, 0.0999], ["O", 0.315, 0.9911, 0.6407], ["Sm", 0.7701, 0.3574, 0.0654], ["Sm", 0.9565, 0.4069, 0.7537], ["O", 0.4324, 0.0028, 0.0425], ["O", 0.9285, 0.2398, 0.0992], ["O", 0.5567, 0.8905, 0.783], ["Sm", 0.7887, 0.5719, 0.2896], ["O", 0.8186, 0.8309, 0.8436], ["O", 0.9128, 0.0285, 0.9305], ["O", 0.3253, 0.9948, 0.3904], ["Sm", 0.5547, 0.3807, 0.3159], ["Sm", 0.2108, 0.1529, 0.6856], ["Sm", 0.9733, 0.6849, 0.5544], ["O", 0.8195, 0.6405, 0.6872], ["Sm", 0.2578, 0.0531, 0.0098], ["O", 0.6848, 0.2398, 0.2208], ["O", 0.2113, 0.9732, 0.1694], ["O", 0.6769, 0.9938, 0.0121], ["Sm", 0.4713, 0.6394, 0.7326], ["O", 0.641, 0.2322, 0.985], ["Sm", 0.8574, 0.1707, 0.2709], ["O", 0.6055, 0.6908, 0.599], ["Sm", 0.4358, 0.3489, 0.6082], ["O", 0.686, 0.4696, 0.9411], ["O", 0.0938, 0.9496, 0.4028], ["O", 0.843, 0.8348, 0.5071], ["O", 0.5605, 0.9901, 0.2742], ["Sm", 0.8235, 0.8862, 0.0526], ["Sm", 0.3897, 0.8953, 0.2249], ["Sm", 0.9558, 0.9981, 0.5451], ["Sm", 0.7185, 0.9141, 0.378], ["O", 0.4012, 0.487, 0.482], ["Sm", 0.5372, 0.5762, 0.0729], ["O", 0.3662, 0.2412, 0.7712], ["O", 0.9127, 0.514, 0.127], ["O", 0.5692, 0.4583, 0.6996], ["O", 0.0545, 0.8566, 0.6424], ["Sm", 0.2425, 0.5549, 0.5805], ["O", 0.4228, 0.4088, 0.9925], ["Sm", 0.4732, 0.1069, 0.4186], ["O", 0.2004, 0.2372, 0.0404]]}, "run_times": ["r²SCAN and HSE06 on the channel's crystal in our DFT code (4 atoms): 11 s on 16 vCPUs (Intel Xeon).", "melt, quench and vibrations of the glass with PET-MAD, 6 runs (95 atoms): 1,280 to 1,773 s each on 4 vCPUs (AMD EPYC).", "r²SCAN relaxation of the glass in our DFT code, 6 runs (95 atoms): 160 to 521 s each on 16 vCPUs (AMD EPYC, Intel Xeon).", "levels of the glass in our DFT code, once with HSE06 and twice with dielectric-dependent PBE0, 6 runs (95 atoms): 225 to 435 s each on 16 vCPUs (AMD EPYC, Intel Xeon).", "melt and quench of the insulator on the channel with PET-MAD, 10 runs (277 atoms): 1,149 to 1,842 s each on 16 vCPUs (AMD EPYC).", "r²SCAN relaxation of the stack in our DFT code, 10 runs (367 atoms): 485 to 1,009 s each on 16 vCPUs (AMD EPYC, Intel Xeon)."]}